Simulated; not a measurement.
{"reaction": "SiH3(OiPr) → SiH2 + iPrOH", "what": "Reductive elimination of H–OiPr from isopropoxysilane, in the gas", "ligands": {"OiPr": "isopropoxo"}, "about": "Each species is calculated as one uncharged molecule in vacuum, in its lowest form found, whatever its form in a real solid, liquid or vapour. Molecules are chosen to fill series, and some have never been made.", "series": ["Reductive elimination of H–OiPr from MH3(OiPr), in the gas", "Reductive elimination of H–X from SiH3X, in the gas"], "method": {"program": "The DFT code, in Gaussian basis sets, with all electrons and scalar relativity (X2C).", "structures": "Shapes, conformers and spins were searched with the learned potential OrbMol-v2. The lowest few of each spin were then relaxed in PBE0-D3(BJ), which also gave the harmonic vibrations. That used x2c-TZVPPall on C and H, and the energies' basis on other atoms.", "energies": "Single points on those structures, each with a search for lower electronic states, in x2c-TZVPPall (quadruple zeta from K on) with added diffuse functions, and with no counterpoise correction. Open shells are unrestricted, and so is a singlet where that lowers it. Each species has the spin that is lowest in ωB97M-V, which is the main method. ωB97M(2) is a double hybrid.", "CCSD(T)": "On restricted Hartree–Fock orbitals, in x2c-TZVPPall, plus MP2's change on going to x2c-QZVPPall with added diffuse functions. Hf to Hg instead have cc-pwCVTZ-PP and cc-pwCVQZ-PP, with core potentials. The valence is correlated, with any shells just under it, and the rest is frozen. It isn't extrapolated to a complete basis.", "thermal_terms": "An ideal gas at 1 bar, of rigid rotors with PBE0-D3(BJ)'s unscaled harmonic vibrations. The entropy of modes under about 100 cm⁻¹ is damped by Grimme's formula. Only one conformer counts, so entropies and free energies of floppy molecules are rough. All the methods share these terms, and the spin–orbit shift.", "charges_and_bond_orders": "Intrinsic charges and spin populations come from the DFT code's own form of intrinsic atomic orbitals, and bond orders are Wiberg–Mayer indices in similar orbitals.", "spin_orbit_coupling": "Only degenerate radicals' first-order lowering is counted, from their PBE0 orbitals, or for a free atom from the DFT code's built-in PBE atom."}, "check_against_measurements": "This reaction counts as unchecked, as the check had too few cases like it. On 16 measured enthalpies of reductive elimination (of H2, CH4, SiH4 or a halogen, mostly from groups 13 and 14), ωB97M-V is off by a mean of 11 kJ/mol (3.7%), and passes the marks that were set beforehand.", "check_of_the_search": "Of 139 random reactions that were searched again, with 2.5 times the effort and other random starts, 0 of 263 species and 2 of 32 saddles came out over 4 kJ/mol lower. The largest fall in a barrier was 41 kJ/mol (13%). The reaction enthalpies moved by a mean of 0.1 kJ/mol (0.04%). That leaves out 1 whose repeat hadn't ended.", "products_less_reactants": {"enthalpy_at_298_K_kJ_per_mol": {"ωB97M-V": 308.7, "PBE0-D3(BJ)": 316.8, "r²SCAN-D4": 330.8, "ωB97M(2)": 314.5, "CCSD(T)": 312.7}, "agreement": "The 5 values agree on its sign. They span 22 kJ/mol, or 7% of ωB97M-V's.", "its_parts_kJ_per_mol": {"ωB97M-V electronic energy": 314.2, "spin–orbit shift": 0.0, "PBE0-D3(BJ) zero-point energy": -9.7, "heating to 298 K": 4.1}, "PBE0-D3(BJ)_entropy_at_298_K_J_per_mol_K": 153, "ωB97M-V_Gibbs_energy_at_1_bar_kJ_per_mol": {"298 K": 263, "500 K": 231, "700 K": 199}, "D3(BJ)_dispersion's_part_of_PBE0's_value_kJ_per_mol": 7.7}, "barrier": {"path": "One step, in the reactant's spin, in which a hydrogen moves from the centre to the ligand, which leaves. No other mechanism was searched, and one may be faster.", "search": "It's the lowest found in 24 tries with the learned potential OrbMol-v2, refined in PBE0-D3(BJ). Only the potential's own saddle, which lies close by, was followed downhill to both sides.", "check_against_measurements": "This reaction counts as unchecked, as the check had too few cases like it. A check on 9 measured activation energies (of β-hydride elimination from alkyls of B, Al and Ga, and of the decay of SiH4, Si2H6 and GeH4) missed its marks, as only 5 gave a saddle in PBE0. With ωB97M-V added for such saddles, 9 of the same cases give one, and ωB97M-V is off by a mean of 10 kJ/mol (6.3%), and most on Si2H6, whose saddle lies under its products. Its changes between like molecules are 83% off, and too few are clear for a verdict.", "from_the_separate_reactants_to_the_saddle_without_tunnelling": {"enthalpy_at_298_K_kJ_per_mol": {"ωB97M-V": 312.8, "PBE0-D3(BJ)": 301.0, "r²SCAN-D4": 297.3, "ωB97M(2)": 317.4, "CCSD(T)": 317.1}, "agreement": "The 5 values agree on its sign. They span 20 kJ/mol, or 6% of ωB97M-V's.", "its_parts_kJ_per_mol": {"ωB97M-V electronic energy": 322.9, "spin–orbit shift": 0.0, "PBE0-D3(BJ) zero-point energy": -9.9, "heating to 298 K": -0.2}, "PBE0-D3(BJ)_entropy_at_298_K_J_per_mol_K": -4, "ωB97M-V_Gibbs_energy_at_1_bar_kJ_per_mol": {"298 K": 314, "500 K": 314, "700 K": 314}, "D3(BJ)_dispersion's_part_of_PBE0's_value_kJ_per_mol": -0.6}, "saddle_in_PBE0-D3(BJ)": {"imaginary_wavenumber_cm⁻¹": 1558, "breaking": [{"bond": "Si–H", "length_Å": 1.629, "order": 0.58}, {"bond": "Si–O", "length_Å": 1.851, "order": 0.7}], "forming": [{"bond": "O–H", "length_Å": 1.259, "order": 0.35}], "moving_hydrogen's_intrinsic_charge_e": 0.23, "centre's_intrinsic_charge_e": 0.36, "atoms_Å": "Si 0.000 0.000 0.000; H -0.281 -0.658 1.318; H 0.189 -1.166 -0.922; H 0.728 1.457 0.016; C 3.425 1.712 1.550; C 2.343 0.659 1.536; C 2.864 -0.740 1.761; O 1.700 0.690 0.246; H 4.169 1.499 0.780; H 3.008 2.702 1.364; H 3.925 1.728 2.520; H 1.588 0.896 2.296; H 2.059 -1.473 1.669; H 3.286 -0.832 2.763; H 3.640 -0.978 1.032"}}, "rates": {"method": "Transition-state theory for this one path, with no tunnelling or recrossing. It's capped where the step or its reverse would outrun the collisions of hard spheres 5 Å across. It's the forward rate alone, in the high-pressure limit, so a small molecule at a reactor's pressure can be far slower, and a surface far faster. The rates aren't checked against measurements, and an error of 10 kJ/mol changes one 8-fold at 300 °C. The methods share their entropies, whose error can be tenfold too, and isn't in the spread.", "200 °C": {"log10_of_the_rate_per_s": {"ωB97M-V": -21.7, "PBE0-D3(BJ)": -20.4, "r²SCAN-D4": -20.0, "ωB97M(2)": -22.2, "CCSD(T)": -22.1}, "spread_across_methods_in_powers_of_ten": 2.2, "in_ωB97M-V": {"set_by": "the saddle", "ΔH_kJ_per_mol": 313, "log10_of_the_prefactor_of_exp(−ΔH/RT)_per_s": 12.9}}, "300 °C": {"log10_of_the_rate_per_s": {"ωB97M-V": -15.5, "PBE0-D3(BJ)": -14.5, "r²SCAN-D4": -14.1, "ωB97M(2)": -16.0, "CCSD(T)": -15.9}, "spread_across_methods_in_powers_of_ten": 1.8, "in_ωB97M-V": {"set_by": "the saddle", "ΔH_kJ_per_mol": 312, "log10_of_the_prefactor_of_exp(−ΔH/RT)_per_s": 12.9}}, "400 °C": {"log10_of_the_rate_per_s": {"ωB97M-V": -11.2, "PBE0-D3(BJ)": -10.3, "r²SCAN-D4": -10.0, "ωB97M(2)": -11.6, "CCSD(T)": -11.6}, "spread_across_methods_in_powers_of_ten": 1.6, "in_ωB97M-V": {"set_by": "the saddle", "ΔH_kJ_per_mol": 312, "log10_of_the_prefactor_of_exp(−ΔH/RT)_per_s": 13.0}}}, "species": [{"species": "SiH3(OiPr)", "name": "isopropoxysilane", "formula": "C3H10OSi", "spin": "singlet", "starts_relaxed": {"by the learned potential": 24, "by DFT, until clearly higher": 2}, "in_PBE0-D3(BJ)": {"bonds_to_the_centre": [{"ligand": "H", "count": 2, "distances_Å": {"Si–H": 1.49}, "bond_order": 0.91, "relaxed_force_constant_N_per_m": 276, "ligand's_intrinsic_charge_e": -0.16}, {"ligand": "H", "count": 1, "distances_Å": {"Si–H": 1.48}, "bond_order": 0.95, "relaxed_force_constant_N_per_m": 290, "ligand's_intrinsic_charge_e": -0.13}, {"ligand": "OiPr", "count": 1, "distances_Å": {"Si–O": 1.64}, "bond_order": 0.8, "relaxed_force_constant_N_per_m": 474, "ligand's_intrinsic_charge_e": -0.44}], "angles_degrees": {"H–Si–H": [108, 110, 111], "H–Si–O": [107, 110, 112]}, "centre's_charge_e": {"intrinsic": 0.9, "Bader": 2.87}, "dipole_moment_D": 1.23, "highest_filled_level_eV": -8.05, "orbital_gap_eV": 7.86, "zero_point_energy_kJ_per_mol": 324.0, "entropy_at_298_K_J_per_mol_K": 359, "strongest_harmonic_infrared_bands_[cm⁻¹,km/mol]": [[958, 118], [976, 233], [1064, 146], [1163, 122], [2195, 233]], "atoms_Å": "Si 0.000 0.000 0.000; H -0.962 0.465 1.038; H -0.078 -1.486 -0.055; H -0.351 0.562 -1.323; C 3.089 1.495 1.833; C 2.142 0.338 1.609; C 2.849 -1.001 1.637; O 1.512 0.532 0.347; H 3.850 1.509 1.051; H 2.551 2.442 1.807; H 3.587 1.402 2.801; H 1.373 0.353 2.396; H 2.150 -1.821 1.464; H 3.329 -1.162 2.604; H 3.615 -1.034 0.859"}}, {"species": "SiH2", "name": "silylene", "formula": "H2Si", "spin": "singlet", "spins_tried": ["singlet", "triplet"], "starts_relaxed": {"by the learned potential": 14, "by DFT, until clearly higher": 6}, "in_PBE0-D3(BJ)": {"bonds_to_the_centre": [{"ligand": "H", "count": 2, "distances_Å": {"Si–H": 1.525}, "bond_order": 0.98, "relaxed_force_constant_N_per_m": 239, "ligand's_intrinsic_charge_e": -0.12}], "angles_degrees": {"H–Si–H": [91]}, "centre's_charge_e": {"intrinsic": 0.23, "Bader": 1.36}, "dipole_moment_D": 0.16, "highest_filled_level_eV": -6.89, "orbital_gap_eV": 3.77, "zero_point_energy_kJ_per_mol": 30.5, "entropy_at_298_K_J_per_mol_K": 208, "strongest_harmonic_infrared_bands_[cm⁻¹,km/mol]": [[1009, 74], [2042, 479]], "atoms_Å": "Si 0.000 0.000 0.000; H -1.239 -0.856 0.246; H 0.580 -1.053 -0.939"}}, {"species": "iPrOH", "name": "isopropanol", "formula": "C3H8O", "smiles": "CC(C)O", "spin": "singlet"}], "run_times": ["search over shapes, conformers and spins, with the learned potential OrbMol-v2, 3 runs (3 to 15 atoms): 11 to 25 s each on 4 vCPUs (AMD EPYC).", "PBE0-D3(BJ) relaxations and vibrations, in the DFT code, 3 runs (3 to 15 atoms): 21 to 42 s each on 4 vCPUs (AMD EPYC, Intel Xeon).", "single points in four functionals, with PBE0's charges and bond orders, in the DFT code, 4 runs (3 to 15 atoms): 11 to 95 s each on 4 vCPUs (AMD EPYC).", "CCSD(T) in a triple-zeta basis, and MP2 in a quadruple-zeta one, in the DFT code, 2 runs (15 atoms): 48 to 66 s each on 16 vCPUs (AMD EPYC).", "CCSD(T) in a triple-zeta basis, and MP2 in a quadruple-zeta one, in the DFT code (3 atoms): 5 s on 4 vCPUs (AMD EPYC).", "CCSD(T) in a triple-zeta basis, and MP2 in a quadruple-zeta one, in the DFT code (12 atoms): 17 s on 8 vCPUs (AMD EPYC).", "search for the saddle point, with the learned potential OrbMol-v2 (15 atoms): 146 s on 4 vCPUs (AMD EPYC).", "PBE0-D3(BJ) saddle search and vibrations, in the DFT code (15 atoms): 98 s on 4 vCPUs (AMD EPYC)."]}